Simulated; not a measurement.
{"formula": "Li2FeTiO4", "space_group": "Cc", "property": "refractive index and optical absorption", "method": {"name": "r²SCAN+U by independent particles, moved to HSE06's gap, without excitons, local fields, phonons or spin–orbit coupling", "program": "dft", "known_error": "We have no test on magnets, and in our tests on 54 other crystals with direct gaps over 1.2 eV, it missed the refractive index measured below the gap by 3% on average."}, "notes": ["In a magnet one shift for all transitions is crude, and those within an ion's own shell, which colour many such crystals, are missing.", "The onsets share the error of HSE06's gap. In our tests on 44 magnetic insulators of 3d metals, HSE06 missed the measured gap, mostly an edge of absorption, by 0.7 eV on average, and was usually too wide.", "The remaining notes are on the crystal's structure and ground state.", "In our tests on oxides, the gap in r²SCAN with a U missed measured ones by 0.5 eV on average, and was about as often too wide as too narrow.", "r²SCAN+U can choose the wrong magnetic order, or give one to a crystal that really has none."], "caution": "The crystal's structure or ground state is in some doubt; see the notes after the results.", "values": {"refractive_index_at_long_wavelengths": 2.22, "electronic_permittivity": 4.93, "refractive_index_at_589_nm": 2.56, "refractive_index_at_589_nm_by_polarisation": {"at 15° from a": 2.44, "along b": 2.49, "at 15° from c": 2.75}, "birefringence_at_long_wavelengths": 0.1, "birefringence_at_589_nm": 0.308, "abbe_number": null, "onset_of_direct_absorption_at_1_per_μm_eV": 2.19, "onset_above_band_gap_eV": 0.71, "onset_of_direct_absorption_at_10_per_μm_eV": 2.24, "direct_absorption_at_589_nm_per_μm": 0.17, "efficiency_of_an_ideal_solar_cell_0.5_μm_thick_by_direct_absorption_percent": 12.3}, "structure": {"cell": {"a": 5.768, "b": 5.759, "c": 8.819, "beta": 90.1}, "sites": [["Li", "4a", 0, 0.0025, 0], ["Li", "4a", 0.2445, 0.2535, 0.2857], ["Fe", "4a", 0.0022, 0.4966, 0.5078], ["Ti", "4a", 0.2283, 0.236, 0.7433], ["O", "4a", 0.0004, 0.4984, 0.751], ["O", "4a", 0.0062, 0.0069, 0.7452], ["O", "4a", 0.2559, 0.2503, 0.5226], ["O", "4a", 0.2553, 0.2526, 0.9631]], "relaxed_in": "r²SCAN+U (U = 2.5 eV on Fe and 1.4 eV on Ti)", "starting_structure": "a calculated one from the Materials Project"}, "ground_state": {"method": "r²SCAN+U", "program": "dft", "energy_above_hull_meV_per_atom": 47, "magnetic_order": "antiferromagnetic"}, "notes_on_the_results": {"notes": ["Every transition is moved up by 0.51 eV, which makes the least direct gap 1.52 eV, as in HSE06. The band gap in HSE06 is 1.48 eV, and without phonons nothing is absorbed between the two.", "The transition across r²SCAN+U's least direct gap is forbidden or nearly so: its Kane energy 2|p|²/m is under 0.01 eV. No transition at that point up to 3.0 eV higher has a mean Kane energy of 1 eV.", "Direct absorption that is under 1 per μm, but can still matter in a thick piece, begins at the least direct gap of 1.52 eV.", "The polarisations' onsets lie close together: their spread, from where one reaches 1 per μm to where all do, is 0.01 eV.", "Up to 9 eV, the mean ε₂, smoothed by 0.1 eV, has peaks of 2.4 at 2.3 eV, 1.9 at 3.5 eV, 6.0 at 5.6 eV and 5.5 at 7.1 eV.", "Light of 589 nm lies above the direct gap, so the index there is the real part of a complex one, which we haven't tested and which can change fast with the wavelength. The mean index doesn't rise from 656 nm to 486, where it is 2.40 and 2.28, so it has no Abbe number.", "Sunlight (AM1.5G) offers 29.7 mA/cm² above the band gap of 1.48 eV, of which a film 500 nm thick on a mirror, with no reflection at its front, absorbs 11.6. With only the radiative loss of a perfect absorber with that gap, a film's efficiency would be 12.3%.", "The remaining notes are on the crystal's structure and ground state.", "Another structure of this formula, one from the Materials Project in space group Cm, lies 8 meV per atom below the crystal.", "The lowest calculated mixture of competing phases rests on the fitted energy of Fe, with which that metal's compounds are usually off by 0.1 eV for each of its atoms, and seldom by over 0.3. Alloys and other metal-rich compounds of Fe are left out in r²SCAN+U, and one of them might lower the mixture."]}, "run_times": {"this_property": ["HSE06 single point with band energies (32 atoms, 24 k-points, bands at 6 k-points, spin-polarised): 2.2 min on 16 vCPUs (Intel Xeon).", "r²SCAN+U single point with independent-particle optics (32 atoms, 150 k-points, 75-point k-mesh for the optics, 230 bands, k·p interpolation between the k-points, spin-polarised): 2.6 min on 16 vCPUs (Intel Xeon).", "r²SCAN+U single point with independent-particle optics (32 atoms, 150 k-points, 1 k-point for the optics, 79 empty bands, spin-polarised): 4.8 min on 16 vCPUs (Intel Xeon).", "Together these used 2.6 vCPU-hours."]}}